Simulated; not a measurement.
{"formula": "Zr3Ta2C5", "space_group": "R-3m", "property": "pair of antisites", "of": {"defect": "Ta and Zr on each other's sites", "charge": 0}, "method": {"name": "r²SCAN supercell, relaxed in a fixed cell", "program": "dft", "known_error": "It wasn't checked against measurement; in our tests larger cells changed it by up to 0.52 eV, and may change it by more where the two atoms aren't neighbours or leave their sites."}, "notes": ["Two nearby atoms of unlike elements, from among Ta and Zr, were exchanged in a supercell of 90 atoms that repeats every 9.7 Å, and all atoms were relaxed in the fixed cell.", "An element's sites are numbered in the order in which the structure lists them.", "The values leave out spin–orbit coupling."], "structure": {"cell": {"a": 3.25, "c": 39.999}, "sites": [["Zr", "3a", 0, 0, 0], ["Zr", "6c", 0, 0, 0.2008], ["Ta", "6c", 0, 0, 0.3995], ["C", "3b", 0, 0, 0.5], ["C", "6c", 0, 0, 0.0972], ["C", "6c", 0, 0, 0.2984]], "relaxed_in": "r²SCAN", "starting_structure": "a calculated one, made by putting other elements into a structure from the Materials Project or the Crystallography Open Database and relaxing it with the learned potential PET-OMat"}, "values": {"energy_to_exchange_two_nearby_atoms_eV": 0.04}, "ground_state": {"method": "r²SCAN", "program": "dft", "energy_above_hull_meV_per_atom": 6, "magnetic_order": "none"}, "notes_on_the_results": {"notes": ["The cheapest pair is Ta–Zr2 (3.25 Å), whose exchange takes 0.04 eV.", "The mean distance to the atoms that were nearest to each site goes from 2.25 to 2.30 Å with Zr on Ta's site (6 C) and from 2.33 to 2.28 Å with Ta on Zr2's site (6 C).", "A learned potential (PET-OMat) gave DFT its first guesses, and found no other low minimum by pushing the atoms around this pair, leaving aside any in which it goes back. Also relaxed: Ta–Zr1 (3.24 Å), 0.36 eV higher. That comparison is only on the relaxation's coarser k-points."]}, "run_times": {"this_property": ["The learned potential PET-OMat, relaxations of a supercell with an antisite pair (90 atoms, 2 defect positions): 25 s on 16 vCPUs (AMD EPYC).", "r²SCAN relaxation in a fixed cell, 3 runs (90 atoms, 18 k-points, 4 steps): 65 to 78 s each on 16 vCPUs (AMD EPYC), summing to 3.6 min.", "r²SCAN single point, 5 runs (90 atoms): from 97 s (18 k-points, spin-polarised) to 5.6 min (144 k-points) on 16 vCPUs (AMD EPYC), summing to 13 min.", "r²SCAN single point, 2 runs (10 atoms): 9 s (162 k-points) and 32 s (1,296 k-points) on 4 vCPUs (AMD EPYC).", "Together these used 4.6 vCPU-hours.", "Its runs, timed or not, include those on the perfect crystal."]}}